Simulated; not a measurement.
{"formula": "RbNaTlSb", "space_group": "R3m", "property": "Mössbauer parameters", "of": {"nucleus": "121Sb"}, "method": {"name": "r²SCAN+rVV10", "program": "dft", "known_error": "In our tests its isomer shifts missed 16 measured ones by 0.5 mm/s on average, and its quadrupole couplings missed 83 measured ones of various elements, three of them Sb's, by 10% in the median."}, "notes": ["The parameters are for atoms at rest. Velocities are for the γ ray of 37.13 keV. The coupling is eQVzz, for the ground level's tabulated quadrupole moment Q of −543 mb (Stone, IAEA, INDC(NDS)-0833, 2021).", "The isomer shift is against InSb, from the density at the nucleus by a straight line that is fitted to the measured shifts of 16 sites. In our tests that line put InSb itself at +0.47 mm/s, and not at zero. How well it ranks similar crystals hasn't been tested.", "Spin–orbit coupling is left out, which can move the gradients at and beside Tl and Sb. In our tests it moved some heavy elements' by next to nothing, and Bi's in Bi₂Se₃ by over half.", "The remaining notes are on the crystal's structure and ground state.", "Without spin–orbit coupling, a narrow gap in r²SCAN+rVV10 of a compound of Sb, Te, Hg or Tl can be too wide as well as too narrow.", "With spin–orbit coupling a gap in r²SCAN+rVV10 is usually too narrow, so it needn't be nearer the real one than the gap without."], "structure": {"cell": {"a": 5.187, "c": 18.793}, "sites": [["Rb", "3a", 0, 0, 0], ["Na", "3a", 0, 0, 0.4693], ["Tl", "3a", 0, 0, 0.2142], ["Sb", "3a", 0, 0, 0.7974]], "relaxed_in": "r²SCAN+rVV10", "starting_structure": "a calculated one from the Alexandria database"}, "values": {"sites": {"Sb": {"isomer_shift_mm_per_s": 0.22, "quadrupole_coupling_mm_per_s": 2.21, "Vzz_1e21_V_per_m2": -5.04, "asymmetry": 0, "Vzz_axis": "along c"}}}, "ground_state": {"method": "r²SCAN+rVV10", "program": "dft", "energy_above_hull_meV_per_atom": 30, "magnetic_order": "none"}, "notes_on_the_results": {"notes": ["By Löwdin's projections, Sb's valence shell holds 1.69 s and 4.14 p electrons, of which the p orbital along the axis of Vzz holds 1.47 electrons, and the two across it 1.33 each on average. These counts move charge from anions to cations, so they compare only between sites with like neighbours, and to about 0.03 electron. In our tests an imbalance of under 0.2 electron followed the gradient poorly. In a few test crystals an s electron was worth about −19 mm/s of shift, and a p electron +1."]}, "run_times": {"this_property": ["r²SCAN+rVV10 single point with electric field gradients (4 atoms, 245 k-points): 16 s on 4 vCPUs (Intel Xeon).", "r²SCAN+rVV10 single point (4 atoms, 245 k-points): 14 s on 4 vCPUs (Intel Xeon).", "Together these used 2.0 vCPU-minutes."]}}